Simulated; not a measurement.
{"formula": "Mn2(SO3)(OH)2", "space_group": "Pnma", "property": "electric field gradients and quadrupole couplings", "method": {"name": "r²SCAN+U (U = 1.7 eV on Mn)", "program": "dft", "known_error": "In our tests on 74 crystals, none a known magnet or with a U, 83 quadrupole couplings lay typically 10% from the measured ones, but small ones can be far off, and in four salts with nearly degenerate d orbitals Fe's Mössbauer splittings were mostly 1.6 to 3 times too large."}, "notes": ["The gradients are for atoms at rest. Vzz is the tensor's principal value of largest size. A coupling is the size of eQVzz/h, for the isotope's tabulated quadrupole moment Q (Stone, IAEA, INDC(NDS)-0833, 2021). A site's number counts its element's sites in the structure's order.", "The gradients are those of the magnetic state, whose order, uneven filling of the orbitals or slight distortion can give a site a gradient or an asymmetry that the structure's symmetry forbids. Where it makes a site's atoms differ, the largest is given. An NQR line leaves out the hyperfine field of that order, which would split it.", "Our tests had no ²H. Where water or a CH₃, NH₃ or NH₄ group turns, a measured coupling is an average, and can be far smaller.", "The remaining notes are on the crystal's structure and ground state.", "In our tests on oxides of divalent Mn or Ni, the gap in r²SCAN with a U was mostly too narrow, by up to 1.8 eV.", "r²SCAN+U can choose the wrong magnetic order, or give one to a crystal that really has none."], "caution": "Some of these results are doubtful; see the notes after them.", "values": {"sites": {"Mn": {"Vzz_1e21_V_per_m2": -5.15, "asymmetry": 0.97, "Vzz_axis": "towards a neighbouring O", "isotope": "55Mn", "quadrupole_coupling_size_MHz": 41.1, "highest_NQR_line_MHz": 10.9}, "H": {"Vzz_1e21_V_per_m2": 4.27, "asymmetry": 0.02, "isotope": "2H", "quadrupole_coupling_size_MHz": 0.295, "highest_NQR_line_MHz": 0.223}, "S": {"Vzz_1e21_V_per_m2": -20.0, "asymmetry": 0.02, "isotope": "33S", "quadrupole_coupling_size_MHz": 33.5, "highest_NQR_line_MHz": 16.8}, "O1": {"Vzz_1e21_V_per_m2": 12.9, "asymmetry": 0.38, "isotope": "17O", "quadrupole_coupling_size_MHz": 7.98, "highest_NQR_line_MHz": 2.33}, "O2": {"Vzz_1e21_V_per_m2": 12.7, "asymmetry": 0.22, "isotope": "17O", "quadrupole_coupling_size_MHz": 7.88, "highest_NQR_line_MHz": 2.34}, "O3": {"Vzz_1e21_V_per_m2": 11.6, "asymmetry": 0.11, "isotope": "17O", "quadrupole_coupling_size_MHz": 7.17, "highest_NQR_line_MHz": 2.15}}}, "structure": {"cell": {"a": 7.38, "b": 10.351, "c": 5.729}, "sites": [["Mn", "8d", 0.0972, 0.0583, 0.2362], ["H", "8d", 0.1741, 0.6484, 1.0164], ["S", "4c", 0.3389, 0.25, 0.8933], ["O", "4c", 0.1868, 0.25, 0.079], ["O", "8d", 0.044, 0.6319, 0.4485], ["O", "8d", 0.1609, 0.5652, 0.9418]], "relaxed_in": "r²SCAN+U (U = 1.7 eV on Mn)", "starting_structure": "a measured one from the Crystallography Open Database"}, "ground_state": {"method": "r²SCAN+U", "program": "dft", "energy_above_hull_meV_per_atom": 52, "magnetic_order": "antiferromagnetic"}, "notes_on_the_results": {"notes": ["By Löwdin's projections, Mn's d orbitals hold 5.20 electrons, and dxy + dx²−y² − (dxz + dyz)/2 − dz² is −0.03, with z along the axis of Vzz. These counts move charge from anions to cations, so they compare only between sites with like neighbours, and to about 0.03 electron. A positive imbalance makes Vzz more positive, but uneven p orbitals, which aren't counted, often outweigh it.", "Where the asymmetry is near 1, Vzz's sign and axis say little."]}, "run_times": {"this_property": ["r²SCAN+U single point with electric field gradients (40 atoms, 90 k-points, spin-polarised): 56 s on 16 vCPUs (AMD EPYC).", "r²SCAN+U single point (40 atoms, 90 k-points, spin-polarised): 69 s on 16 vCPUs (AMD EPYC).", "Together these used 33 vCPU-minutes."]}}